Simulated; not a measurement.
{"formula": "CsNO2", "space_group": "P3_121", "property": "Raman spectrum", "method": {"name": "harmonic modes at Γ, from force constants, Born charges and Raman tensors by perturbation theory in r²SCAN, with Placzek's formula for a powder's areas at 532 nm and 300 K, off resonance", "program": "The DFT code, with our own scripts for the modes, their symmetries and their areas", "known_error": "In our tests on 40 insulators, half of 110 measured Raman lines were met within 1.4%, and nine in ten within 7%; the line of largest area was the one that is measured strongest in 8 of 10 crystals (whose spectra we took from memory), and no efficiency was set against a measured one."}, "notes": ["Strongest means of largest area. Widths aren't calculated, and a narrow line may stand taller.", "Only a few kinds of bond are examined in naming a mode's motion, so it may also stretch others.", "Polar modes are given at their transverse frequencies, with only the Raman area that is scattered within about 15 cm⁻¹ of those. Their longitudinal and oblique waves scatter at other frequencies, and are left out of the lines, the total and the shares.", "The remaining notes are on the crystal's structure and ground state.", "The gap in r²SCAN is typically 20 to 30% too narrow, by our tests."], "caution": "Some of these results are doubtful; see the notes after them.", "structure": {"cell": {"a": 5.934, "c": 7.889}, "sites": [["Cs", "3a", 0.303, 0, "1/3"], ["N", "3b", 0.3166, 0, "5/6"], ["O", "6c", 0.1087, 0.4847, 0.0524]], "relaxed_in": "r²SCAN", "starting_structure": "a calculated one from the Materials Project"}, "values": {"lines_allowed_by_symmetry": 16, "strongest_line_cm-1": 127, "strongest_line_percent_of_area": 23, "strongest_line_efficiency_1e-9_per_cm_per_sr": 96, "total_efficiency_1e-9_per_cm_per_sr": 410, "lines": [{"frequency_cm-1": 45, "symmetry": "E", "area_percent_of_strongest": null, "kinetic_energy_and_motion": "O 61%, Cs 29%; turns NO₂ groups"}, {"frequency_cm-1": 53, "symmetry": "E", "area_percent_of_strongest": 20, "kinetic_energy_and_motion": "Cs 89%"}, {"frequency_cm-1": 61, "symmetry": "A1", "area_percent_of_strongest": 31, "kinetic_energy_and_motion": "Cs 91%"}, {"frequency_cm-1": 63, "symmetry": "E", "area_percent_of_strongest": 28, "kinetic_energy_and_motion": "Cs 67%, O 24%"}, {"frequency_cm-1": 84, "symmetry": "A1", "area_percent_of_strongest": 32, "kinetic_energy_and_motion": "O 69%, N 25%; shifts NO₂ groups"}, {"frequency_cm-1": 90, "symmetry": "E", "area_percent_of_strongest": 1, "kinetic_energy_and_motion": "O 55%, N 25%, Cs 20%; shifts NO₂ groups"}, {"frequency_cm-1": 105, "symmetry": "E", "area_percent_of_strongest": 5, "kinetic_energy_and_motion": "O 71%, N 21%; shifts NO₂ groups"}, {"frequency_cm-1": 126, "symmetry": "E", "area_percent_of_strongest": 10, "kinetic_energy_and_motion": "O 56%, N 36%; shifts NO₂ groups"}, {"frequency_cm-1": 127, "symmetry": "A1", "area_percent_of_strongest": 100, "kinetic_energy_and_motion": "O 94%; turns NO₂ groups"}, {"frequency_cm-1": 144, "symmetry": "E", "area_percent_of_strongest": 91, "kinetic_energy_and_motion": "O 89%; turns NO₂ groups"}, {"frequency_cm-1": 177, "symmetry": "E", "area_percent_of_strongest": 56, "kinetic_energy_and_motion": "N 51%, O 48%; turns NO₂ groups"}, {"frequency_cm-1": 823, "symmetry": "E", "area_percent_of_strongest": 2, "kinetic_energy_and_motion": "O 81%, N 19%; bends NO₂ groups"}, {"frequency_cm-1": 823, "symmetry": "A1", "area_percent_of_strongest": 12, "kinetic_energy_and_motion": "O 82%, N 18%; bends NO₂ groups"}, {"frequency_cm-1": 1274, "symmetry": "E", "area_percent_of_strongest": 2, "kinetic_energy_and_motion": "N 62%, O 38%; stretches N–O antisymmetrically"}, {"frequency_cm-1": 1349, "symmetry": "E", "area_percent_of_strongest": 16, "kinetic_energy_and_motion": "N 52%, O 48%; stretches N–O symmetrically"}, {"frequency_cm-1": 1351, "symmetry": "A1", "area_percent_of_strongest": 20, "kinetic_energy_and_motion": "N 52%, O 48%; stretches N–O symmetrically"}], "optical_modes_by_where_symmetry_allows_them": {"Raman": "5A1", "infrared": "6A2", "Raman and infrared": "11E"}, "mean_electronic_permittivity": 2.43}, "ground_state": {"method": "r²SCAN", "program": "dft", "energy_above_hull_meV_per_atom": 0, "magnetic_order": "none"}, "notes_on_the_results": {"notes": ["Its lines under 50 cm⁻¹ aren't counted among the strongest, in the shares or in the efficiencies. They lie close to the laser's own line, and their areas go nearly as the inverse square of an unsure frequency. As calculated, and in percent of the strongest line above 50 cm⁻¹, the area is 207 at 45 cm⁻¹.", "The line at 144 cm⁻¹ is 91% as strong as the strongest, so a small error could make them change places.", "In the vibration at 127 cm⁻¹, with the largest move of an atom taken as 0.1 Å, the first-order changes of length include −0.08 to +0.08 Å for Cs–O (3.09 to 3.47 Å long, and changing most at 3.09) and −0.02 to +0.02 Å for Cs–N (3.45 to 3.95 Å long, and changing most at 3.76).", "With a least direct gap of only 2.95 eV in r²SCAN, the Raman strengths are rough, and in our test a gap of 1.2 eV gave ZnO the wrong strongest line. They grow fast as a gap narrows, so any error in the gap shows in them, and a laser of 2.33 eV that is near the real gap, or above it, gives other strengths, by resonance.", "In its harmonic spectrum, by frozen waves, a mode at Γ or on the zone's boundary is too soft, beside the calculation's noise, to be sure of its frequency or that it's real."]}, "run_times": {"this_property": ["r²SCAN DFPT Γ-point phonons, permittivity and Born charges with their ground state (12 atoms, 100 k-points, further k-points of its own for the field's response): 17 s on 16 vCPUs (AMD EPYC).", "r²SCAN DFPT Raman tensors and χ⁽²⁾ with their ground state (12 atoms, 48 k-points, further k-points of its own for the field's response): 45 s on 16 vCPUs (Intel Xeon).", "Together these used 17 vCPU-minutes."]}}